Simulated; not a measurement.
{"formula": "LiAsF6", "space_group": "R-3", "property": "point defect", "of": {"defect": "interstitial H"}, "method": {"name": "HSE06 supercell at one k-point, with the atoms held where r²SCAN left them after a search in PBEsol, and corrected for its size", "program": "VASP 6.6.1, with our DFT code for the band gap and the permittivities, and pydefect 0.10.1 for the correction"}, "notes": ["Charges from +1 to −1 were calculated, in a supercell of 64 atoms whose images lie 9.9 Å apart. There, at one mean-value k-point, away from Γ, VASP relaxed ten defect structures with PBEsol, and then, with r²SCAN, the best at each charge that the defect held. A relaxation stops, often at its first step in the second functional, once it is predicted to gain under 4 meV more in the first or 8 meV in the second, and that gain is counted. One that runs out of steps may have up to 50 meV left. The size correction (after Kumagai and Oba) uses a static permittivity of 4.9 to 5.4 by axis.", "Only its likeliest places were calculated, so a lower one may have been missed. Only the nearest neighbours are listed, so longer bonds may be left out.", "The remaining notes are on the crystal's structure and ground state.", "The gap of a halide in r²SCAN is typically 25 to 35% too narrow, by our tests."], "caution": "Some of these results are doubtful; see the notes after them.", "structure": {"cell": {"a": 4.943, "c": 13.069}, "sites": [["Li", "3a", 0, 0, 0], ["As", "3b", 0, 0, 0.5], ["F", "18f", 0.0289, 0.4009, 0.2435]], "relaxed_in": "r²SCAN", "starting_structure": "a calculated one from the Materials Project"}, "values": {"host_band_gap_eV": 8.38, "stable_charges": [1, 0, -1], "transition_levels": [{"charges": "+1/0", "above_valence_band_eV": 5.7, "below_conduction_band_eV": 2.68}, {"charges": "0/-1", "above_valence_band_eV": 5.98, "below_conduction_band_eV": 2.4}]}, "ground_state": {"method": "r²SCAN", "program": "our DFT code", "energy_above_hull_meV_per_atom": 0, "magnetic_order": "none"}, "repeats": [{"of": "the study of a defect in HSE06", "report": ["Our DFT code repeated one HSE06 run for each charge that counts, on the structure that was picked from VASP's runs, with its own PAW files. Counting from the valence-band top, it has (+1/0) at 5.79 eV (5.70 eV); (0/−1) at 6.04 eV (5.98 eV). VASP's values are in brackets. The gap, the step from the supercell's k-point to the true valence-band top and the permittivity weren't repeated. Our DFT code's orbitals weren't examined, so VASP's runs decide which states count."], "run_times": {"this_calculation": ["Our DFT code, HSE06 single point, 4 runs (1 k-point): from 27 s (65 atoms, charged cell) to 89 s (65 atoms, spin-polarised) on 16 vCPUs (Intel Xeon), summing to 3.2 min.", "pydefect, finite-size charge corrections, 2 runs: 2 s each on 4 vCPUs (AMD EPYC).", "Our DFT code, r²SCAN single point with band energies (8 atoms, 6×6×6 k-mesh, bands at 26 k-points): 11 s on 4 vCPUs (Intel Xeon).", "Together these used 52 vCPU-minutes."]}}], "notes_on_the_results": {"notes": ["VASP then ran HSE06 on three of the defect's structures and on the perfect cell, with the atoms held. Those are the states that were stable in r²SCAN or might become so, and the hybrid hasn't tested any other charge. The valence-band top is the perfect cell's highest level, moved by r²SCAN's step from its k-point to the true top, and the gap of 8.4 eV is HSE06's by our DFT code.", "As the Fermi level rises through the gap, the defect's charge goes from +1 to 0, then −1. (+1/0) lies 5.70 eV above the valence-band top and 2.68 eV below the conduction-band bottom. (0/−1) lies 5.98 eV above the valence-band top and 2.40 eV below the conduction-band bottom.", "Counting from the valence-band top, the study from r²SCAN's energies, in the same gap, has (+1/0) at 5.59 eV; (0/−1) at 6.03 eV.", "At a charge of +1, it has 2 F at 1.10 to 1.24 Å. At a charge of 0, with one unpaired electron and 37% of the atoms' spin on one As, it has 1 F at 0.99 Å. At a charge of −1, it has 2 F at 1.12 to 1.18 Å, and 3 F atoms have moved 0.5 to 0.7 Å off their sites.", "HSE06 often makes so wide a gap too narrow, by a few tenths of an eV or, in the widest, by over 2 eV, so levels may lie further from one edge or both than is given, and one just inside the true gap may be missed."], "on_the_method": {"known_error": "This sort of defect wasn't checked systematically, but donors' levels deeper than 0.1 eV were 0.3 eV from measured ones on average, and anion vacancies' 0.5 eV."}}, "run_times": {"this_property": ["Our DFT code, r²SCAN single point (8 atoms, 100 k-points): 5 s on 4 vCPUs (Intel Xeon).", "Our DFT code, HSE06 single point with band energies (8 atoms, 4×4×4 k-mesh, bands at 2 k-points): 12 s on 16 vCPUs (Intel Xeon).", "Our DFT code, r²SCAN single point with band energies (8 atoms, 6×6×6 k-mesh, bands at 4 k-points): 7 s on 4 vCPUs (Intel Xeon).", "Our DFT code, r²SCAN DFPT Γ-point phonons, permittivity and Born charges with their ground state (8 atoms, 100 k-points, further k-points of its own for the field's response): 9 s on 16 vCPUs (AMD EPYC).", "pydefect, finite-size charge corrections, 12 runs: 2 to 3 s each on 4 vCPUs (AMD EPYC), summing to 33 s.", "Its runs, timed or not, include those on the perfect crystal, and the semilocal search for the defect's structures."]}}